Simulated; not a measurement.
{"formula": "Ca2GeO4", "space_group": "Pnma", "property": "point defect", "of": {"defect": "N on O's site", "site": ["O", "4c", 0.4072, 0.25, 0.2634]}, "method": {"name": "HSE06 supercell at one k-point, with the atoms relaxed from where r²SCAN left them after a search in PBEsol, and corrected for its size, with r²SCAN's changes of energy in a larger supercell of 280 atoms", "program": "VASP 6.6.1, with our DFT code for the band gap and the permittivities, and pydefect 0.10.1 for the correction", "known_error": "Only two deep acceptors' levels were checked, which were 0.06 and 0.13 eV deeper than measured; those tests had no larger supercell and no relaxation in the hybrid."}, "notes": ["Each charge's spin was chosen at a k-point that splits degenerate levels, and in PBEsol unless another came close there, so a higher one may be the true one. Only the nearest neighbours are listed, so longer bonds may be left out. An element's sites are numbered in the order in which the structure lists them.", "The remaining notes are on the crystal's structure and ground state.", "The gap in r²SCAN is typically 20 to 30% too narrow, by our tests."], "caution": "Some of these results are doubtful; see the notes after them.", "values": {"host_band_gap_eV": 5.48, "stable_charges": [3, 2, 0, -1], "transition_levels": [{"charges": "+3/+2", "above_valence_band_eV": 0.74, "below_conduction_band_eV": 4.74}, {"charges": "+2/0", "above_valence_band_eV": 1.49, "below_conduction_band_eV": 3.99}, {"charges": "0/-1", "above_valence_band_eV": 2.83, "below_conduction_band_eV": 2.65}], "capture_of_a_carrier": {"charge_before": -1, "captures": "hole", "zero_phonon_line_eV": 2.83, "relaxation_energy_eV": 1.09, "mean_phonon_energy_meV": 60, "huang_rhys_factor": 18.2, "classical_barrier_to_nonradiative_capture_eV": 0.69, "emission_peak_if_radiative_eV": 1.74, "emission_width_at_300_K_eV": 0.66}}, "structure": {"cell": {"a": 11.388, "b": 6.778, "c": 5.238}, "sites": [["Ca", "4a", 0, 0, 0], ["Ca", "4c", 0.2204, 0.25, 0.4922], ["Ge", "4c", 0.4039, 0.25, 0.9303], ["O", "4c", 0.0461, 0.25, 0.7124], ["O", "4c", 0.4072, 0.25, 0.2634], ["O", "8d", 0.1637, 0.5438, 0.2837]], "relaxed_in": "r²SCAN", "starting_structure": "a measured one from the Crystallography Open Database"}, "ground_state": {"method": "r²SCAN", "program": "our DFT code", "energy_above_hull_meV_per_atom": 0, "magnetic_order": "none"}, "notes_on_the_results": {"notes": ["Charges from +3 to −1 were calculated, in a supercell of 112 atoms whose images lie 12.5 Å apart. There, at one mean-value k-point, away from Γ, VASP relaxed 109 defect structures with PBEsol, and then, with r²SCAN, the best at each charge that the defect held. A relaxation stops, often at its first step in the second functional, once it is predicted to gain under 4 meV more in the first or 8 meV in the second, and that gain is counted. One that runs out of steps may have up to 50 meV left. The size correction (after Kumagai and Oba) uses a static permittivity of 7.6 to 8.1 by axis. Each of three sites of O had its own search through the charges. The numbers here are for the site O2, on which the defect costs least in r²SCAN, to within 0.05 eV, at a charge of 0.", "VASP then relaxed the perfect cell and five of the defect's structures in HSE06, on the same lattice. The perfect cell's atoms moved by up to 0.01 Å, which gained 0.04 eV, and the defect's structures were given the same moves beforehand. The valence-band top is the perfect cell's highest level, moved by r²SCAN's step from its k-point to the true top. The gap of 5.48 eV is HSE06's by our DFT code on r²SCAN's structure, plus the 0.02 eV by which relaxing widened it at the cell's k-point.", "With r²SCAN, VASP also relaxed the states that are stable or nearly so in a larger supercell, of 280 atoms whose images lie 16.9 Å apart, and corrected them likewise. That changed their energies by +0.05 eV at +3, +0.09 eV at +2, 0.00 eV at +1, 0.00 eV at 0 and −0.01 eV at −1. HSE06 wasn't run in that cell, and its energies at those charges are given the same changes.", "As the Fermi level rises through the gap, the defect's charge goes from +3 to +2, then 0, then −1. (+3/+2) lies 0.74 eV above the valence-band top and 4.74 eV below the conduction-band bottom. (+2/0) lies 1.49 eV above the valence-band top and 3.99 eV below the conduction-band bottom. It takes more than one electron at once (negative U), and there the charge +1 lies 0.44 eV higher. (0/−1) lies 2.83 eV above the valence-band top and 2.65 eV below the conduction-band bottom.", "Counting from the valence-band top, the study from r²SCAN's energies, in HSE06's gap of 5.46 eV on r²SCAN's structure, has (+3/+2) at 0.73 eV; (+2/0) at 1.31 eV; (0/−1) at 2.81 eV.", "At a charge of −1, it has 1 Ge at 1.75 Å and 3 Ca at 2.28 to 2.36 Å, where O had 1 Ge at 1.74 Å and 3 Ca at 2.35 to 2.45 Å. At a charge of 0, with one unpaired electron and 85% of the atoms' spin on one N, it has 1 Ge at 1.82 Å and 3 Ca at 2.43 to 2.46 Å, where O had 1 Ge at 1.74 Å and 3 Ca at 2.35 to 2.45 Å. At a charge of +2, with one unpaired electron and 94% of the atoms' spin on one N and one O, it has 1 O at 1.35 Å, 1 Ge at 1.87 Å and 2 Ca at 2.44 to 2.52 Å, where O had 1 Ge at 1.74 Å and 3 Ca at 2.35 to 2.45 Å (of which 1 Ca is now 2.99 Å away), and lies 0.6 Å off the site, and one O atom has moved 1.5 Å towards the defect's site. At a charge of +3, with two unpaired electrons and 87% of the atoms' spin on one N and one O, it has 1 O at 1.25 Å and 1 Ca at 2.56 Å, where O had 1 Ge at 1.74 Å and 3 Ca at 2.35 to 2.45 Å (of which 2 Ca are now 2.66 to 3.42 Å away and 1 Ge is now 1.99 Å away), and lies 0.9 Å off the site, and one O atom has moved 1.3 Å towards the defect's site.", "The defect's own relaxation in HSE06 gained 0.05 eV at +3, 0.03 eV at +2, 0.02 eV at +1, 0.01 eV at 0 and 0.00 eV at −1.", "At a charge of −1 the defect can capture a hole from the valence-band top, which frees 2.83 eV. The atoms then move, by 2.1 amu^½ Å in mass-weighted distance, and give 1.09 eV to phonons, so the emission peaks at 1.74 eV. Of that relaxation, 0.36 eV is the correction for the cell's size, mostly for the ions' polarisation beyond it. The motion and its forces are only those within the cell. By the forces that set off that motion, the phonons' mean energy is 60 meV, and so the Huang–Rhys factor is 18. That makes the band 0.60 eV wide at half its height in the cold, and 0.66 eV at 300 K. The two states' parabolas cross 0.69 eV up, which is the classical barrier to capture without light. Any error in HSE06's gap passes into these energies. Stiff modes rule the phonons' mean energy, so the Huang–Rhys factor is a lower bound. In our one test, HSE06 put the emission of C in GaN 0.6 eV too low.", "The levels on the other sites are only for information, and are from r²SCAN's energies in the first supercell, counted from HSE06's valence-band top. On O3 it costs 0.04 eV more in mid-gap, and has (+3/+2) at 0.55 eV; (+2/0) at 1.83 eV; (0/−1) at 3.07 eV. On O1 it costs 0.12 eV more in mid-gap, and has (+3/0) at 1.39 eV; (0/−1) at 3.07 eV.", "In the study in r²SCAN, the last hole at a charge of +3 is bound hardly more deeply, if at all, than one that traps itself in the perfect crystal, which gains 0.78 eV with its self-interaction avoided. So it may belong or pass to the host, and that charge may not be stable. HSE06 often makes so wide a gap too narrow, by a few tenths of an eV or, in the widest, by over 2 eV, so levels may lie further from one edge or both than is given, and one just inside the true gap may be missed.", "The remaining notes are on the crystal's structure and ground state.", "Learned potentials relaxed some other structures of this formula and put them higher, and DFT didn't calculate them, so one may still be lower."]}, "run_times": {"this_property": ["Our DFT code, r²SCAN single point (28 atoms, 24 k-points): 15 s on 4 vCPUs (AMD EPYC).", "Our DFT code, HSE06 single point with band energies (28 atoms, 18 k-points, bands at 6 k-points): 3.6 min on 16 vCPUs (AMD EPYC).", "Our DFT code, r²SCAN single point with band energies (28 atoms, 64 k-points, bands at 4 k-points): 23 s on 16 vCPUs (AMD EPYC).", "Our DFT code, r²SCAN DFPT Γ-point phonons, permittivity and Born charges with their ground state (28 atoms, 24 k-points, further k-points of its own for the field's response): 71 s on 16 vCPUs (AMD EPYC).", "pydefect, finite-size charge corrections, 120 runs: 2 to 4 s each on 4 vCPUs, summing to 4.9 min.", "Its runs, timed or not, include those on the perfect crystal, and the semilocal search for the defect's structures."]}}